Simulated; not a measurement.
{"formula": "NiPd8Al2", "space_group": "Immm", "property": "relaxed structure and formation energy", "method": {"name": "r²SCAN", "program": "dft", "known_error": "On magnetic metals in our tests, it missed measured formation enthalpies by 0.08 eV per atom and volumes by 2% on average. Its competing phases and elements may have used any of our builds. Put on one zero, their energies agreed within 0.13 meV per atom in nine of ten, but about one magnetic run in fifty ended in another state."}, "notes": ["A learned potential took the relaxation's first steps, and DFT finished it. No distortion of lower symmetry was looked for, except any that an order of spins or orbitals brings, so the crystal may be unstable against one.", "The hull is built from a list of measured and predicted phases of these elements, in the same method. Most of those were relaxed by a learned potential and then loosely by DFT, which in a few left the potential's cell as it was.", "In our tests the cohesive energies of 22 transition metals missed by 0.4 eV per atom on average, and a compound carries its elements' errors in proportion.", "The states at the Fermi level are averaged over about 0.1 eV.", "A label such as Pd1 counts that element's sites, in the structure's order.", "The formation energy is relative to ferromagnetic fcc Ni, fcc Pd (ferromagnetic in r²SCAN, unlike the real metal; the moments lower that metal by about 10 meV per Pd atom) and fcc Al.", "Our list of phases has no other structure of this formula, so none was compared.", "r²SCAN can give a metal moments that are too large, or that the real one lacks, and can choose the wrong order."], "caution": "Some of these results are doubtful; see the notes after them.", "values": {"formation_energy_eV_per_atom": -0.431, "energy_above_hull_meV_per_atom": 58, "cohesive_energy_eV_per_atom": 4.49, "band_gap_eV": 0.0, "states_at_fermi_level_per_eV_per_atom": 0.52, "unenhanced_sommerfeld_coefficient_mJ_per_K2_per_mol_of_atoms": 1.23, "density_g_per_cm3": 9.94, "volume_Å3_per_atom": 14.65, "magnetic_order": "antiferromagnetic", "kind_of_order_is_decided_in_this_method": true, "net_moment_μB_per_formula_unit": 0.0, "dimensions_of_bonding": 3, "is_polar": false, "nearest_neighbours_Å": {"Pd–Al": 2.56, "Ni–Pd": 2.61}, "neighbours": {"Ni": "12 Pd (4 at 2.61, 4 at 2.66 and 4 at 2.94 Å) [cuboctahedron]", "Pd1": "2 Al at 2.61 Å, 7 Pd (1 at 2.65, 2 at 2.69 and 4 at 2.74 Å) and 2 Ni at 2.94 Å", "Pd2": "2 Ni at 2.61 Å, 8 Pd (2 at 2.69, 2 at 2.74 and 4 at 2.81 Å) and 2 Al at 2.75 Å [cuboctahedron]", "Pd3": "3 Al (1 at 2.56 and 2 at 2.57 Å), 1 Ni at 2.66 Å and 8 Pd at 2.74 to 3.04 Å", "Al": "10 Pd at 2.56 to 2.75 Å"}, "shortest_distances_of_other_pairs_Å": {"Ni–Al": 3.5}, "lowest_mixture_of_other_formulas": [{"formula": "Pd5Al", "space_group": "Pnma", "share_of_atoms": 0.636, "formation_energy_eV_per_atom": -0.463, "structure_is_from": "the Materials Project"}, {"formula": "Pd13Al5", "space_group": "C2/m", "share_of_atoms": 0.273, "formation_energy_eV_per_atom": -0.714, "structure_is_by_analogy": true}, {"formula": "Ni", "share_of_atoms": 0.091}], "energy_above_that_mixture_meV_per_atom": 58}, "structure": {"cell": {"a": 4.053, "b": 6.913, "c": 11.5}, "sites": [["Ni", "2a", 0, 0, 0], ["Pd", "4h", 0, 0.1914, 0.5], ["Pd", "4j", 0.5, 0, 0.1428], ["Pd", "8l", 0, 0.2799, 0.1588], ["Al", "4i", 0, 0, 0.3039]], "relaxed_in": "r²SCAN", "before_relaxation": {"source": "a calculated one from the Alexandria database", "space_group": "Immm", "cell": {"a": 4.072, "b": 6.997, "c": 11.633}, "sites": [["Ni", "2a", 0, 0, 0], ["Pd", "4h", 0, 0.1929, 0.5], ["Pd", "4j", 0.5, 0, 0.1448], ["Pd", "8l", 0, 0.2784, 0.1584], ["Al", "4i", 0, 0, 0.3044]]}}, "notes_on_the_results": {"notes": ["In its magnetic order, a distortion shifts atoms by up to 0.01 Å, which is averaged out in the structure that is given."]}, "run_times": {"relaxation_and_ground_state": ["The learned potential PET-OMat, first guess at the structure, which DFT may not use (11 atoms): 11 s on 4 vCPUs (AMD EPYC).", "r²SCAN single point, 4 runs (11 atoms): from 14 s (72 k-points, spin-polarised) to 35 s (240 k-points, spin-polarised, light settings) on 4 vCPUs, summing to 88 s.", "r²SCAN single point, 11 runs (spin-polarised): from 10 s (11 atoms, 300 k-points, light settings) to 2.0 min (22 atoms, 288 k-points) on 16 vCPUs, summing to 6.5 min.", "r²SCAN relaxation, 4 runs (spin-polarised): from 21 s (11 atoms, 240 k-points, 5 steps) to 2.9 min (22 atoms, 135 k-points, 8 steps) on 16 vCPUs (AMD EPYC), summing to 5.8 min.", "r²SCAN relaxation (22 atoms, 135 k-points, spin-polarised, 7 steps): 15 min on 32 vCPUs (AMD EPYC).", "r²SCAN single point, 2 runs (22 atoms, 288 k-points, spin-polarised): 7.2 to 8.8 min each on 32 vCPUs (AMD EPYC).", "r²SCAN single point with band energies (22 atoms, 288 k-points, bands at 232 k-points, spin-polarised): 2.1 min on 16 vCPUs (AMD EPYC).", "Together these used 20 vCPU-hours."]}}